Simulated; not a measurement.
{"formula": "ZnN4H8Te", "space_group": "P2_1", "property": "Bader charges", "method": {"name": "r²SCAN+rVV10, with Bader's analysis of the density", "program": "our DFT code", "known_error": "In our tests on over 100 crystals, our DFT code's and VASP's mean charges of an element differed by 0.01 e in the median, and by about 0.3 e at most, in perchlorates, where our DFT code's match a calculation with all the electrons."}, "notes": ["Sites are numbered by element in the order of the structure's list, and are given only where an element's atoms differ by 0.05 e or more.", "A Bader charge is not an oxidation state: in a salt it's usually smaller, and in an alloy it also counts how the atoms share the space.", "Our own script averages the atoms' charges, and gives any maximum of the density on a bond between two like atoms of a non-metal or metalloid to those atoms.", "The values leave out spin–orbit coupling.", "The remaining notes are on the crystal's structure and ground state.", "The gap in r²SCAN+rVV10 is typically 20 to 30% too narrow, by our tests."], "caution": "The crystal's structure or ground state is in some doubt; see the notes after the results.", "structure": {"cell": {"a": 7.144, "b": 11.327, "c": 7.298, "beta": 101.58}, "sites": [["Zn", "2a", 0.063, 0, 0.1004], ["Zn", "2a", 0.4079, 0.4274, 0.6722], ["N", "2a", 0.1104, 0.5709, 0.4259], ["N", "2a", 0.1547, 0.1731, 0.075], ["N", "2a", 0.1618, 0.9413, 0.8679], ["N", "2a", 0.1688, 0.815, 0.8536], ["N", "2a", 0.2438, 0.2834, 0.5627], ["N", "2a", 0.2878, 0.1816, 0.6839], ["N", "2a", 0.3134, 0.5519, 0.4639], ["N", "2a", 0.3301, 0.211, 0.1972], ["H", "2a", 0.0481, 0.2274, 0.1036], ["H", "2a", 0.0691, 0.9731, 0.7516], ["H", "2a", 0.0694, 0.5701, 0.5521], ["H", "2a", 0.0853, 0.6541, 0.3714], ["H", "2a", 0.1022, 0.3022, 0.5527], ["H", "2a", 0.1652, 0.1873, 0.9382], ["H", "2a", 0.268, 0.2628, 0.431], ["H", "2a", 0.2369, 0.7935, 0.7478], ["H", "2a", 0.2503, 0.7845, 0.9755], ["H", "2a", 0.2774, 0.1073, 0.6023], ["H", "2a", 0.294, 0.9767, 0.8685], ["H", "2a", 0.3474, 0.5243, 0.3408], ["H", "2a", 0.3677, 0.2902, 0.146], ["H", "2a", 0.3835, 0.6304, 0.4963], ["H", "2a", 0.4281, 0.1883, 0.7482], ["H", "2a", 0.433, 0.1518, 0.1796], ["Te", "2a", 0.2525, 0.8809, 0.3772], ["Te", "2a", 0.3103, 0.5063, 0.9701]], "relaxed_in": "r²SCAN+rVV10", "starting_structure": "a measured one from the Crystallography Open Database"}, "values": {"mean_charges_e": {"Zn": 0.83, "N": -0.8, "H": 0.4, "Te": -0.87}, "charges_of_unlike_sites_e": {"N1": -0.75, "N2": -0.85, "N3": -0.83, "N4": -0.76, "N5": -0.84, "N6": -0.76, "N7": -0.8, "N8": -0.78, "H1": 0.47, "H2": 0.46, "H3": 0.38, "H4": 0.38, "H5": 0.4, "H6": 0.42, "H7": 0.46, "H8": 0.38, "H9": 0.39, "H10": 0.38, "H11": 0.39, "H12": 0.41, "H13": 0.38, "H14": 0.39, "H15": 0.38, "H16": 0.38}, "mean_basin_volumes_Å3": {"Zn": 14.5, "N": 13.4, "H": 3.8, "Te": 46.3}}, "ground_state": {"method": "r²SCAN+rVV10", "program": "our DFT code", "energy_above_hull_meV_per_atom": 157, "magnetic_order": "none"}, "notes_on_the_results": {"notes": ["The remaining notes are on the crystal's structure and ground state.", "Learned potentials relaxed some other structures of this formula and put them higher, and DFT didn't calculate them, so one may still be lower."]}, "run_times": {"this_property": ["Our DFT code, r²SCAN+rVV10 single point with Bader charges (56 atoms, 72 k-points): 37 s on 16 vCPUs (AMD EPYC)."]}}